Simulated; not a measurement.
{"formula": "Lu2GaSbO7", "space_group": "Imma", "property": "Mössbauer parameters", "of": {"nucleus": "121Sb"}, "method": {"name": "r²SCAN", "program": "dft", "known_error": "In our tests its isomer shifts missed 16 measured ones by 0.5 mm/s on average, and its quadrupole couplings missed 83 measured ones of various elements, three of them Sb's, by 10% in the median."}, "notes": ["The parameters are for atoms at rest. Velocities are for the γ ray of 37.13 keV. The coupling is eQVzz, for the ground level's tabulated quadrupole moment Q of −543 mb (Stone, IAEA, INDC(NDS)-0833, 2021).", "The isomer shift is against InSb, from the density at the nucleus by a straight line that is fitted to the measured shifts of 16 sites. In our tests that line put InSb itself at +0.47 mm/s, and not at zero. How well it ranks similar crystals hasn't been tested.", "Spin–orbit coupling is left out, which can move the gradients at and beside Lu and Sb. In our tests it moved some heavy elements' by next to nothing, and Bi's in Bi₂Se₃ by over half.", "The remaining notes are on the crystal's structure and ground state.", "The gap in r²SCAN is typically 20 to 30% too narrow, by our tests."], "values": {"sites": {"Sb": {"isomer_shift_mm_per_s": 8.06, "quadrupole_coupling_mm_per_s": -6.22, "Vzz_1e21_V_per_m2": 14.2, "asymmetry": 0.33, "Vzz_axis": "along b"}}}, "structure": {"cell": {"a": 7.075, "b": 7.208, "c": 10.073}, "sites": [["Lu", "4a", 0, 0, 0], ["Lu", "4c", 0.25, 0.25, 0.25], ["Ga", "4d", 0.25, 0.25, 0.75], ["Sb", "4b", 0, 0, 0.5], ["O", "4e", 0, 0.25, 0.1264], ["O", "4e", 0, 0.25, 0.4171], ["O", "4e", 0, 0.25, 0.8352], ["O", "16j", 0.2071, 0.0371, 0.6261]], "relaxed_in": "r²SCAN", "starting_structure": "a guess, made by putting other elements into another crystal's structure, and relaxing or resizing it with learned potentials"}, "ground_state": {"method": "r²SCAN", "program": "dft", "energy_above_hull_meV_per_atom": 12, "magnetic_order": "none"}, "notes_on_the_results": {"notes": ["By Löwdin's projections, Sb's valence shell holds 0.96 s and 1.76 p electrons, of which the p orbital along the axis of Vzz holds 0.57 electrons, and the two across it 0.59 each on average. These counts move charge from anions to cations, so they compare only between sites with like neighbours, and to about 0.03 electron. In our tests an imbalance of under 0.2 electron followed the gradient poorly. In a few test crystals an s electron was worth about −19 mm/s of shift, and a p electron +1."]}, "run_times": {"this_property": ["r²SCAN single point with electric field gradients (22 atoms, 144 k-points): 41 s on 4 vCPUs (Intel Xeon).", "r²SCAN single point (22 atoms, 144 k-points): 68 s on 4 vCPUs (Intel Xeon).", "Together these used 7.3 vCPU-minutes."]}}